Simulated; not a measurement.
{"formula": "K6Na14ZnTl18", "space_group": "Pm-3", "property": "elastic stiffness", "method": {"name": "r²SCAN, from the stresses under strains of about 1% with the atoms relaxed, at 0 K", "program": "dft", "known_error": "In our tests of r²SCAN on semiconductors and insulators without moments, the bulk modulus was typically 6% from the measured one (167 crystals), and the shear modulus 4%, mostly too high (57). The strained cells have tetrahedra with Blöchl's correction."}, "notes": ["The constants are the independent ones, in Voigt's notation.", "The first three moduli are a polycrystal's, as Hill's means of Reuss's and Voigt's bounds, and they give the sound speeds and the Debye temperature. The hydrostatic bulk modulus is a single crystal's, in the limit of zero pressure. The minimum conductivity is Cahill's estimate of what vibrations alone would carry in the same solid fully disordered, at high temperature, and isn't the crystal's.", "An elastically stable crystal can still have unstable vibrations.", "The values leave out spin–orbit coupling.", "The remaining notes are on the crystal's structure and ground state.", "With spin–orbit coupling a gap in r²SCAN is usually too narrow, so it needn't be nearer the real one than the gap without."], "caution": "The crystal's structure or ground state is in some doubt; see the notes after the results.", "structure": {"cell": {"a": 10.576}, "sites": [["K", "6f", 0.1881, 0, 0.5], ["Na", "6g", 0.3312, 0.5, 0], ["Na", "8i", 0.2809, 0.2809, 0.2809], ["Zn", "1a", 0, 0, 0], ["Tl", "6h", 0.2792, 0.5, 0.5], ["Tl", "12j", 0, 0.1534, 0.2521]], "relaxed_in": "r²SCAN", "starting_structure": "a calculated one from the Materials Project"}, "values": {"bulk_modulus_GPa": 19.1, "shear_modulus_GPa": 14.3, "young_modulus_GPa": 34.3, "poisson_ratio": 0.2, "elastically_stable": true, "elastic_constants_GPa": {"C11": 37.2, "C12": 10.1, "C44": 14.8}, "density_g_per_cm3": 6.04, "hydrostatic_bulk_modulus_GPa": 19.1, "bulk_modulus_bounds_GPa": [19.1, 19.1], "shear_modulus_bounds_GPa": [14.2, 14.3], "universal_anisotropy_index": 0.03, "bulk_over_shear_modulus": 1.34, "young_moduli_along_x_y_z_GPa": [32.9, 32.9, 32.9], "linear_compressibilities_along_x_y_z_per_TPa": [17.4, 17.4, 17.4], "longitudinal_sound_speed_km_per_s": 2.51, "transverse_sound_speed_km_per_s": 1.54, "mean_sound_speed_km_per_s": 1.7, "debye_temperature_K": 162, "minimum_lattice_thermal_conductivity_W_per_m_K": 0.32}, "ground_state": {"method": "r²SCAN", "program": "dft", "energy_above_hull_meV_per_atom": 1, "magnetic_order": "none"}, "notes_on_the_results": {"notes": ["The remaining notes are on the crystal's structure and ground state.", "In r²SCAN, a gap as narrow as this crystal's is often half the real one, or less."]}, "run_times": {"this_property": ["r²SCAN relaxation in a fixed cell for the elastic constants, 3 runs (39 atoms, 7×7×7 k-mesh): from 26 s (2 steps) to 5.2 min (3 steps) on 16 vCPUs, summing to 9.0 min.", "r²SCAN single point for the elastic constants (39 atoms, 7×7×7 k-mesh): 43 s on 16 vCPUs (Intel Xeon).", "Together these used 2.6 vCPU-hours."]}}